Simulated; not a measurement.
{"formula": "ScNi5P2", "space_group": "Immm", "property": "magnetic ground state among collinear orders", "method": {"name": "r²SCAN", "program": "dft", "known_error": "On metals of V to Ni other than oxides and halides in our tests, it told rightly whether a magnet has a net moment or is an antiferromagnet in 82 of 96, made strong magnets' net moments 14% too large on average, and gave moments to 13 of 22 that have no magnetic order. Its competing phases and elements may have used any of our builds. Put on one zero, their energies agreed within 0.13 meV per atom in nine of ten, but about one magnetic run in fifty ended in another state."}, "notes": ["The moments are spins alone, and a site's is that within a sphere whose radius is about 0.4 of its atom's shortest bond.", "A label such as Ni1 counts that element's sites, in the structure's order.", "Moments that are too large can reverse the polarisation's sign, as they do in iron.", "In our tests r²SCAN made most magnetic metals' net moments too large, a few by over half. A weak moment can be several times too large, and even a large one may not be real."], "caution": "Some of these results are doubtful; see the notes after them.", "values": {"magnetic_order": "ferromagnetic", "kind_of_order_is_decided_in_this_method": false, "net_moment_μB_per_formula_unit": 0.97, "magnetisation_T": 0.12, "site_moments_μB": {"Ni1": 0.3, "Ni2": 0.17}, "spin_polarisation_at_fermi_level_percent": -22, "list_of_orders": [{"order": "parallel spins", "energy_meV_per_magnetic_atom": 0}, {"order": "no moments", "energy_meV_per_magnetic_atom": 1.5}]}, "structure": {"cell": {"a": 3.555, "b": 6.402, "c": 8.528}, "sites": [["Sc", "2a", 0, 0, 0], ["Ni", "2d", 0.5, 0, 0.5], ["Ni", "8l", 0, 0.1911, 0.3496], ["P", "4j", 0.5, 0, 0.2468]], "relaxed_in": "r²SCAN", "starting_structure": "a calculated one from the Alexandria database"}, "ground_state": {"method": "r²SCAN", "program": "dft", "energy_above_hull_meV_per_atom": 38}, "notes_on_the_results": {"notes": ["By their coarse meshes of k-points, the list's energies can be several meV off.", "The polarisation is averaged over about 0.1 eV, and is negative since it favours the minority spin.", "The magnetic order is undecided, since the lowest states are too close to rank with confidence. One of them has no moments, and the values are for another. DFT often gives a metal weak moments that the real one lacks, so this one's may not be real.", "This is the lowest state found from 14 collinear starts. The list's distances and energies, per Ni, are from rougher runs with fewer k-points, on the structure relaxed from parallel spins. With the two compared states relaxed and with the full k-points, the best other state lies 2.3 meV per Ni higher."]}}